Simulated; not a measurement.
{"formula": "Ba2HfZrO6", "space_group": "Fm-3m", "property": "infrared spectrum", "method": {"name": "r²SCAN, from the harmonic vibrations at Γ and the Born charges", "program": "dft", "known_error": "In our tests of r²SCAN on 200 measured infrared and Raman lines of 41 crystals, half of the frequencies were within 1.6% and nine in ten within 7%, soft ones worst, but no intensity was compared with a measurement."}, "notes": ["By symmetry, the optical modes are A1g + Eg + 2T2g, seen in Raman spectra alone; 4T1u, seen in infrared spectra alone; and T1g + T2u, seen in neither.", "Only a few kinds of bond are examined in naming a mode's motion, so it may also stretch others.", "The lines are at their harmonic, transverse frequencies. Stability away from Γ wasn't calculated. Intensities are areas, averaged over directions and for a mole of the formula as it's written. A relative one has the largest as 100, and is null where symmetry forbids the line. Only the main shares of the kinetic energy are given.", "The values leave out spin–orbit coupling.", "The remaining notes are on the crystal's structure and ground state.", "The gap in r²SCAN is typically 20 to 30% too narrow, by our tests."], "values": {"infrared_active_lines": 4, "strongest_line_cm-1": 190, "its_intensity_km_per_mol": 6384, "total_intensity_km_per_mol": 12705, "highest_polar_longitudinal_frequency_cm-1": 686, "lines": [{"frequency_cm-1": 43, "symmetry": "T1g", "relative_intensity": null, "raman_active": false, "kinetic_energy": "O 100%"}, {"frequency_cm-1": 104, "symmetry": "T2g", "relative_intensity": null, "raman_active": true, "kinetic_energy": "Ba 99%"}, {"frequency_cm-1": 108, "symmetry": "T1u", "relative_intensity": 27, "raman_active": false, "kinetic_energy": "Ba 54%, O 27%"}, {"frequency_cm-1": 190, "symmetry": "T1u", "relative_intensity": 100, "raman_active": false, "kinetic_energy": "O 57%, Hf 35%"}, {"frequency_cm-1": 209, "symmetry": "T2u", "relative_intensity": null, "raman_active": false, "kinetic_energy": "O 100%"}, {"frequency_cm-1": 271, "symmetry": "T1u", "relative_intensity": 9, "raman_active": false, "kinetic_energy": "Zr 76%, Hf 22%"}, {"frequency_cm-1": 375, "symmetry": "T2g", "relative_intensity": null, "raman_active": true, "kinetic_energy": "O 99%"}, {"frequency_cm-1": 507, "symmetry": "T1u", "relative_intensity": 62, "raman_active": false, "kinetic_energy": "O 99%", "motion": "stretches Hf–O and Zr–O"}, {"frequency_cm-1": 551, "symmetry": "Eg", "relative_intensity": null, "raman_active": true, "kinetic_energy": "O 100%", "motion": "stretches Hf–O and Zr–O"}, {"frequency_cm-1": 808, "symmetry": "A1g", "relative_intensity": null, "raman_active": true, "kinetic_energy": "O 100%", "motion": "stretches Hf–O and Zr–O"}]}, "structure": {"cell": {"a": 8.382}, "sites": [["Ba", "8c", 0.25, 0.25, 0.25], ["Hf", "4a", 0, 0, 0], ["Zr", "4b", 0.5, 0.5, 0.5], ["O", "24e", 0.2491, 0, 0]], "relaxed_in": "r²SCAN", "starting_structure": "a calculated one from the Alexandria database"}, "ground_state": {"method": "r²SCAN", "program": "dft", "energy_above_hull_meV_per_atom": 0, "magnetic_order": "none"}, "notes_on_the_results": {"notes": ["The Born charges, as means over directions and each element's atoms, are 2.72 for Ba, 5.88 for Hf, 5.90 for Zr and −2.87 for O. A line's dipole needn't follow from the mean Born charges, since their principal values run from −4.62 to −2.00 for O. A flat surface's strongest phonon polariton, at which the permittivity is −1, lies at 647 cm⁻¹, and most of its motion is that of lines of higher frequency than the one at 190 cm⁻¹."]}, "run_times": {"this_property": ["r²SCAN DFPT Γ-point phonons, permittivity and Born charges with their ground state (10 atoms, 4×4×4 k-mesh, further k-points of its own for the field's response): 54 s on 4 vCPUs (AMD EPYC)."]}}